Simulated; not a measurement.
{"formula": "BiSAt", "space_group": "P2_1/m", "property": "refractive index and optical absorption", "method": {"name": "r²SCAN+rVV10 by independent particles, moved to HSE06's gap, without excitons, local fields, phonons or spin–orbit coupling", "program": "dft", "known_error": "In our test on PbTe, whose gap spin–orbit coupling nearly closes, this method falsely made it a solar cell of 28% efficiency."}, "notes": ["Local fields would lower the index and the absorption most for light polarised perpendicular to its layers. In our tests on four layered semiconductors, that index less the one within the layers was 0.2 to 0.6 too high, so a large birefringence may be half the real one, and a small one many times too small or of the wrong sign. If p, d or f levels of Bi and At form a band edge, spin–orbit coupling mixes them, which can shrink the spread between polarisations.", "The onsets share the error of HSE06's gap. In our tests on 56 compounds of Tl, Pb or Bi, HSE06 without spin–orbit coupling missed the measured gap by 0.5 eV on average, and was usually too wide.", "Coordinates of k are in the reciprocal axes of the conventional cell.", "The remaining notes are on the crystal's structure and ground state.", "Nearly all the compounds of At from which the hull is built are copies of like elements' compounds, so a missing competing phase is likelier than usual.", "Spin–orbit coupling, left out unless a result names it, is strong in At. In our r²SCAN tests it raised four astatides' formation energies by 0.2 eV per At atom, lowered KAtF₄'s by as much, and narrowed the astatides' gaps by up to 0.9 eV.", "The ground state's two gaps alone don't show whether spin–orbit coupling has inverted the bands.", "Without spin–orbit coupling, the gap in r²SCAN+rVV10 of a compound of Pb, Bi or Po can be far wider than the real one, as it is in PbTe and Bi₂Te₃.", "With spin–orbit coupling a gap in r²SCAN+rVV10 is usually too narrow, unless the bands are inverted, so it needn't be nearer the real one than the gap without."], "caution": "Some of these results are doubtful; see the notes after them.", "values": {"refractive_index_at_long_wavelengths": 3.02, "electronic_permittivity": 9.09, "refractive_index_at_589_nm": 3.71, "refractive_index_at_589_nm_by_polarisation": {"at 37° from c": 3.31, "at 31° from a": 3.72, "along b": 4.06}, "birefringence_at_long_wavelengths": 0.281, "birefringence_at_589_nm": 0.757, "abbe_number": null, "onset_of_direct_absorption_at_1_per_μm_eV": 2.1, "onset_above_band_gap_eV": 0.22, "onset_of_direct_absorption_at_10_per_μm_eV": 2.35, "direct_absorption_at_589_nm_per_μm": 1.0, "efficiency_of_an_ideal_solar_cell_0.5_μm_thick_by_direct_absorption_percent": 18.7}, "structure": {"cell": {"a": 7.373, "b": 4.192, "c": 7.06, "beta": 95.75}, "sites": [["Bi", "2e", 0.2211, 0.25, 0.0113], ["S", "2e", 0.9058, 0.25, 0.7892], ["At", "2e", 0.6223, 0.25, 0.2951]], "relaxed_in": "r²SCAN+rVV10", "starting_structure": "a guess, made by putting other elements into another crystal's structure, with its cell estimated from like compounds, by learned potentials and a fit to DFT's volumes"}, "ground_state": {"method": "r²SCAN+rVV10", "program": "dft", "energy_above_hull_meV_per_atom": 25, "magnetic_order": "none"}, "notes_on_the_results": {"notes": ["Spin–orbit coupling takes much of HSE06's gap, so this spectrum, which lacks it, may be far from the real one.", "Every transition is moved up by 0.29 eV, which makes the least direct gap 2.01 eV, as in HSE06. The band gap in HSE06 is 1.88 eV, and without phonons nothing is absorbed between the two.", "The transition across r²SCAN+rVV10's least direct gap, at the zone-boundary point k = (0, 0, 0.5), is allowed: its Kane energy 2|p|²/m is 1.41 eV, as a mean over polarisations. Another strong transition lies only 0.14 eV higher, and isn't counted.", "Some polarisation reaches 1 per μm at 2.02 eV, and at 2.39 eV all of them do, a spread of 0.36 eV. The first polarisation lies at 33° from c and the last at 46° from a, 82° apart.", "Up to 9 eV, the mean ε₂, smoothed by 0.1 eV, has a peak of 19 at 3.6 eV.", "Light of 589 nm lies above the direct gap, so the index there is the real part of a complex one, which we haven't tested and which can change fast with the wavelength. The mean index rises by 0.4607 from 656 to 486 nm, for an Abbe number of 5.9, which doesn't count, since the crystal absorbs at or near those wavelengths.", "Sunlight (AM1.5G) offers 17.5 mA/cm² above the band gap of 1.88 eV, of which a film 500 nm thick on a mirror, with no reflection at its front, absorbs 13.0 by direct transitions. With only the radiative loss of a perfect absorber with that gap, a film's efficiency would be 18.7%.", "Spin–orbit coupling, which is left out, narrows the least direct gap by 1.39 eV, and may move the onsets by as much. The absorption at 589 nm could then be much stronger. A solar cell's efficiency could be far from this one.", "Spin–orbit coupling may invert these bands, which would make this spectrum's edge false.", "The remaining notes are on the crystal's structure and ground state.", "The crystal lies 25 meV per atom above another structure of this formula, one built by analogy with a form of BiSI, in space group Pnma."]}, "run_times": {"this_property": ["HSE06 single point with band energies (6 atoms, 48 k-points, bands at 4 k-points): 12 s on 16 vCPUs (AMD EPYC).", "r²SCAN+rVV10 single point with independent-particle optics, 2 runs (6 atoms, 72 k-points): 30 s (1 k-point for the optics, 13 empty bands) and 5.2 min (38 empty bands, k·p interpolation between the k-points) on 4 vCPUs (Intel Xeon).", "Together these used 26 vCPU-minutes."]}}